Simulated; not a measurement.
{"formula": "CaMg2Br6", "space_group": "C2/m", "property": "refractive index and optical absorption", "method": {"name": "r²SCAN+rVV10 by independent particles, moved to HSE06's gap, without excitons, local fields, phonons or spin–orbit coupling", "program": "dft", "known_error": "In our tests on 54 crystals with direct gaps over 1.2 eV, it missed the refractive index measured below the gap by 3% on average, while Abbe numbers were about a quarter too high, and absorption near the edge was often only half the measured."}, "notes": ["Local fields would lower the index and the absorption most for light polarised perpendicular to its layers. In our tests on four layered semiconductors, that index less the one within the layers was 0.2 to 0.6 too high, so a large birefringence may be half the real one, and a small one many times too small or of the wrong sign.", "The onsets rest on HSE06's gap, which is too narrow in such halides, and leave out excitons, which lower a real edge and so take back part of that error. In our tests on five, that gap lay from 1.5 eV under the measured edge of absorption to 0.3 above it.", "The remaining notes are on the crystal's structure and ground state.", "The gap of a halide in r²SCAN+rVV10 is typically 25 to 35% too narrow, by our tests."], "caution": "Some of these results are doubtful; see the notes after them.", "values": {"refractive_index_at_long_wavelengths": 1.82, "electronic_permittivity": 3.3, "refractive_index_at_589_nm": 1.85, "refractive_index_at_589_nm_by_polarisation": {"at 37° from a": 1.83, "along b": 1.86, "at 48° from c": 1.86}, "birefringence_at_long_wavelengths": 0.03, "birefringence_at_589_nm": 0.033, "abbe_number": 36, "onset_of_direct_absorption_at_1_per_μm_eV": 5.54, "onset_above_band_gap_eV": 0.12, "onset_of_direct_absorption_at_10_per_μm_eV": 6.19, "direct_absorption_at_589_nm_per_μm": 0, "efficiency_of_an_ideal_solar_cell_0.5_μm_thick_by_direct_absorption_percent": 0.0}, "structure": {"cell": {"a": 16.868, "b": 3.946, "c": 7.871, "beta": 101.52}, "sites": [["Ca", "2a", 0, 0, 0], ["Mg", "4i", 0.3303, 0, 0.6606], ["Br", "4i", 0.1735, 0, 0.1069], ["Br", "4i", 0.1694, 0, 0.5738], ["Br", "4i", 0.4924, 0, 0.7359]], "relaxed_in": "r²SCAN+rVV10", "starting_structure": "a calculated one from the Alexandria database"}, "ground_state": {"method": "r²SCAN+rVV10", "program": "dft", "energy_above_hull_meV_per_atom": 15, "magnetic_order": "none"}, "notes_on_the_results": {"notes": ["Every transition is moved up by 0.55 eV, which makes the least direct gap 5.42 eV, as in HSE06. That is also its band gap.", "The transition across r²SCAN+rVV10's least direct gap, at Γ, is allowed: its Kane energy 2|p|²/m is 2.25 eV, as a mean over polarisations.", "Some polarisation reaches 1 per μm at 5.43 eV, and at 5.68 eV all of them do, a spread of 0.25 eV. The first polarisation lies at 29° from c and the last along b, 90° apart.", "Up to 12 eV, the mean ε₂, smoothed by 0.1 eV, has peaks of 6.3 at 8.6 eV and 5.7 at 9.8 eV.", "Spin–orbit coupling, which is left out, narrows the least direct gap by 0.13 eV, and may move the onsets by as much."]}, "run_times": {"this_property": ["HSE06 single point with band energies (9 atoms, 25 k-points, bands at 4 k-points): 21 s on 16 vCPUs (Intel Xeon).", "r²SCAN+rVV10 single point with independent-particle optics (9 atoms, 80 k-points, 87 bands, k·p interpolation between the k-points): 91 s on 4 vCPUs (Intel Xeon).", "r²SCAN+rVV10 single point with independent-particle optics (9 atoms, 80 k-points, 1 k-point for the optics, 31 empty bands): 40 s on 4 vCPUs (Intel Xeon).", "Together these used 14 vCPU-minutes."]}}